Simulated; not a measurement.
{"material": "amorphous GeO₂", "defect": "interstitial H", "method": "These results are calculated by density functional theory, in the hybrid HSE06 unless a key names another functional. The film is modelled by 6 periodic cells, with no surface, which were chosen from 11 for a low energy and a wide gap. First the learned potential PET-MAD-S 1.6 quenched them from the melt at about 60 K/ps, with springs to keep hot anions from pairing. r²SCAN then aged each by keeping whichever of over 100 local disturbances lowered it, and r²SCAN+rVV10 relaxed it to zero stress. Plain r²SCAN then relaxed its atoms once more. Each site is a random hollow of a cell. The film only relaxes about the defect, and isn't melted or annealed with it, so an impurity that was there during growth may be bonded otherwise. The search can move the defect by a bond or more, and to another place at each charge. Our plane-wave PAW DFT code relaxed each charge at fixed volume and spin, first in r²SCAN (500 eV) from distorted starts and from the neighbouring charges' structures, and then in HSE06 (450 eV) from the best of those, at the k-point (¼, ¼, ¼), with Γ too for the band edges. Spin–orbit coupling and zero-point motion are left out. Charged cells have Kumagai and Oba's correction, and vertical levels that of Gake et al., both in our own code, with the film's dielectric constants from perturbation theory in r²SCAN, at Γ in one to three of its cells.", "known_error": "In our tests, mostly on vacancies, H and main-group guests in oxides and nitrides, a site's thermodynamic level in HSE06 moved by 0.05 eV in VASP at the same structures (root mean square), by 0.2 in a cell four times as large, and by 0.2 with 60% more starts, which moved a mean of six sites by 0.1. Most hardly moved, and a few by 1 eV or more. Those starts moved HSE06's vertical levels by 0.4 eV, and formation energies in both HSE06 and r²SCAN by 0.2, apart from two sites in Si₃N₄. Where we compared them, HSE06's gaps of such cells lay from about 1.5 eV under measured ones (SiO₂ and AlN) to about 1 over (Nb₂O₅), so whether a level near an edge is in a real film's gap isn't settled.", "check_against_measurements": "In HSE06, eleven vertical levels in amorphous oxides were 0.9 eV from measured absorption, photoemission and detrapping energies (root mean square), which misses our bar of 0.6, though an absorption also has the attraction that these leave out. The error in a change was 1.2 eV, against 2.1 for predicting none. HSE06's thermodynamic levels in two silicate glasses failed against redox potentials in melts: under 80% of pairs were in order, and changes were worse than predicting none. A melt compensates each charge and these cells don't, and the errors follow the defect's charge, by about 1 eV for each unit.", "definitions": "A level is the Fermi level at which two relaxed charges are equal in energy, whatever barrier lies between them. A vertical level keeps the atoms of its first charge, and has no attraction between electron and hole. Each method's edges are its own highest filled and lowest empty levels of the same cell with nothing added. They can be tail states, and they and the film's own traps can lie on the miscoordinated atoms that a fast quench leaves. U is the level at which a charge gains an electron less that at which it loses one. It is given only at sites where every carrier is on or beside the defect, so its mean needn't be the difference of the mean levels. A carrier counts as spread if under about half of it lies in a sphere of 15 atoms' volume. So small a cell can't hold a shallow, hydrogen-like state. A state with no unpaired electron is spin-restricted. Each method has its own state of each charge, which is the lowest that it found, except that one with a spread carrier has to be 0.7 eV lower to count, and one with a carrier trapped elsewhere 0.5 eV. Charges that weren't tried can be lower, as the film itself can trap further carriers. A bond is any contact within 0.45 Å of the covalent radii's sum that no third atom bridges at over 80°. Formation energies have the Fermi level at the method's own valence edge, and exchange atoms with H₂ molecules. They leave out what the glass itself gained, where undoing the defect shows a gain. An atom's spin or share is that in its Voronoi cell.", "charges_tried": ["+1", "0", "−1"], "site": "4 of 6", "place_angstrom": [11.64, 6.86, 6.24], "the_host_cells_atoms_by_number_of_bonds_in_r2scan": {"Ge": {"4": 35, "5": 1}, "O": {"2": 71, "3": 1}}, "structure_before_relaxing_made_from_the_r2scan_host": {"lattice_angstrom": [[11.869, 0.055, -0.05], [0.055, 12.059, -0.165], [-0.05, -0.165, 12.231]], "positions_angstrom": {"Ge1": [2.55, 2.88, 2.69], "Ge2": [0.16, 8.13, 9.55], "Ge3": [2.22, 9.86, 6.77], "Ge4": [2.23, 8.12, 4.3], "Ge5": [9.19, 2.96, 6.04], "Ge6": [11.21, 7.44, 3.66], "Ge7": [11.16, 3.97, 8.07], "Ge8": [5.9, 1.23, 11.0], "Ge9": [8.82, 8.25, 9.52], "Ge10": [4.68, 5.85, 8.45], "Ge11": [6.89, 10.37, 10.67], "Ge12": [6.5, 4.24, 6.69], "Ge13": [1.86, 4.73, -0.04], "Ge14": [11.54, 9.73, 1.49], "Ge15": [11.7, 7.22, 0.14], "Ge16": [7.9, 3.45, 0.23], "Ge17": [6.11, 8.48, 0.77], "Ge18": [5.13, 2.55, 4.39], "Ge19": [2.1, 11.96, 1.6], "Ge20": [2.7, 9.53, 9.87], "Ge21": [6.92, 7.27, 6.94], "Ge22": [1.34, 5.29, 4.46], "Ge23": [8.05, 2.07, 3.3], "Ge24": [4.08, 11.91, 5.46], "Ge25": [1.48, 6.04, 7.77], "Ge26": [4.33, 10.14, 2.8], "Ge27": [8.66, 8.74, 4.87], "Ge28": [9.0, 0.45, 7.82], "Ge29": [9.6, 11.22, 3.54], "Ge30": [2.97, 0.39, 11.22], "Ge31": [4.07, 6.73, 11.26], "Ge32": [6.05, 11.85, 8.08], "Ge33": [10.84, 10.35, 6.32], "Ge34": [8.56, 6.64, -0.04], "Ge35": [0.94, 2.29, 9.94], "Ge36": [9.85, 2.2, 10.27], "O37": [4.37, 1.22, 11.84], "O38": [3.28, 5.21, 11.53], "O39": [9.49, 7.68, 3.72], "O40": [2.87, 8.48, 5.87], "O41": [5.21, 7.05, 7.27], "O42": [9.08, 0.69, 3.06], "O43": [11.48, 9.03, -0.09], "O44": [8.48, 9.67, 10.5], "O45": [2.34, 1.27, 9.86], "O46": [1.59, 5.37, 6.18], "O47": [4.82, 11.51, 6.96], "O48": [8.25, 10.3, 4.19], "O49": [10.06, 11.11, 7.69], "O50": [2.01, 1.22, 2.9], "O51": [0.86, 10.82, 2.06], "O52": [10.17, 6.46, 0.57], "O53": [7.54, 5.65, 6.63], "O54": [7.71, 5.16, 0.26], "O55": [5.86, 9.32, 11.59], "O56": [7.14, 8.13, 5.43], "O57": [6.97, 11.96, 11.39], "O58": [2.97, 5.57, 8.55], "O59": [11.41, 1.43, 10.43], "O60": [11.81, 8.03, 2.08], "O61": [10.42, 8.44, 8.9], "O62": [5.25, 6.39, 10.01], "O63": [7.65, 2.96, 6.9], "O64": [6.16, 10.44, 9.09], "O65": [4.88, 11.04, 4.17], "O66": [0.99, 5.97, 0.82], "O67": [6.55, 1.58, 4.04], "O68": [5.6, 1.16, 9.27], "O69": [3.53, 10.83, 10.68], "O70": [0.2, 6.82, 10.7], "O71": [10.42, 4.11, 6.49], "O72": [7.63, 2.86, 1.83], "O73": [0.49, 8.37, 4.62], "O74": [2.22, 3.44, 1.09], "O75": [8.57, 6.8, 10.47], "O76": [0.52, 10.03, 7.06], "O77": [4.27, 3.02, 2.95], "O78": [3.05, 8.03, 10.7], "O79": [5.58, 4.02, 5.22], "O80": [4.06, 1.57, 5.38], "O81": [1.22, 7.71, 8.17], "O82": [4.9, 7.24, 0.55], "O83": [5.77, 9.34, 2.24], "O84": [9.91, 8.88, 6.08], "O85": [9.36, 2.65, 11.87], "O86": [0.59, 2.75, 8.27], "O87": [3.69, 11.22, 1.59], "O88": [1.74, 0.5, 0.17], "O89": [1.66, 3.67, 3.96], "O90": [2.48, 11.26, 5.71], "O91": [5.43, 4.32, 8.06], "O92": [10.85, 11.23, 4.78], "O93": [9.81, 1.43, 6.62], "O94": [7.74, 8.15, 8.17], "O95": [8.78, 1.07, 9.45], "O96": [2.99, 9.04, 3.05], "O97": [2.46, 6.46, 3.79], "O98": [8.94, 3.17, 4.34], "O99": [7.73, 7.87, 0.89], "O100": [10.05, 10.32, 2.1], "O101": [0.96, 9.63, 10.01], "O102": [9.92, 3.64, 9.26], "O103": [11.85, 5.51, 8.38], "O104": [7.47, 12.08, 7.09], "O105": [0.98, 3.76, 10.89], "O106": [3.17, 9.77, 8.22], "O107": [11.57, 5.76, 3.92], "O108": [6.6, 2.77, 11.36], "H109": [11.64, 6.86, 6.24]}}, "gap_in_hse06_ev": 5.14, "gap_in_r2scan_ev": 3.87, "levels": [{"charges": "+1/0", "above_valence_edge_in_hse06_ev": 4.35, "below_conduction_edge_in_hse06_ev": 0.79, "above_valence_edge_in_r2scan_ev": 3.34, "notes_on_hse06": ["Here the spin changes on the atoms beside the H, and hardly on the H itself."]}, {"charges": "0/−1", "above_valence_edge_in_hse06_ev": 4.0, "below_conduction_edge_in_hse06_ev": 1.14, "above_valence_edge_in_r2scan_ev": 3.09, "notes_on_hse06": ["Here the spin changes on the atoms beside the H, and hardly on the H itself."]}, {"charges": "+1/−1", "above_valence_edge_in_hse06_ev": 4.17, "below_conduction_edge_in_hse06_ev": 0.96, "above_valence_edge_in_r2scan_ev": 3.21}], "vertical_levels": [{"from_charge": "0", "to_charge": "+1", "above_valence_edge_in_hse06_ev": 1.47, "below_conduction_edge_in_hse06_ev": 3.67}, {"from_charge": "0", "to_charge": "−1", "above_valence_edge_in_hse06_ev": 5.45, "below_conduction_edge_in_hse06_ev": -0.31, "notes_on_hse06": ["Here it lies within the conduction band."]}, {"from_charge": "−1", "to_charge": "0", "above_valence_edge_in_hse06_ev": 1.97, "below_conduction_edge_in_hse06_ev": 3.17}], "u_by_charge_in_hse06_ev": {"0": -0.35}, "states_in_hse06": [{"charge": "+1", "unpaired_electrons": 0, "carriers": "on or beside the defect", "lowest_of_the_charges_tried_at_fermi_levels": "below 4.17 eV", "formation_energy_in_hse06_ev": -4.29, "formation_energy_in_r2scan_ev": -3.34, "correction_included_in_hse06_ev": 0.28, "bonds_of_the_added_H": "O at 0.97 Å", "unpaired_electrons_tried_in_either_method": [0], "starts": {"HSE06": 1, "r²SCAN": 25}, "largest_force_ev_per_angstrom": 0.012, "relaxed_positions_of_atoms_that_moved_over_0.15_angstrom": {"Ge1": [2.52, 2.69, 2.5], "Ge2": [-0.32, 8.77, 10.6], "Ge3": [2.44, 9.77, 6.81], "Ge4": [2.37, 8.1, 4.16], "Ge5": [8.91, 3.08, 6.17], "Ge6": [11.29, 7.57, 3.57], "Ge7": [10.98, 4.16, 8.24], "Ge8": [5.92, 1.17, 10.77], "Ge9": [8.75, 8.12, 9.58], "Ge10": [4.5, 6.18, 8.32], "Ge11": [6.72, 10.25, 10.61], "Ge12": [6.22, 4.33, 6.61], "Ge13": [1.99, 4.52, -0.11], "Ge14": [11.43, 9.86, 1.32], "Ge15": [11.58, 6.68, 0.45], "Ge16": [7.73, 3.39, 0.29], "Ge19": [2.17, 11.81, 1.36], "Ge20": [2.68, 9.38, 9.92], "Ge22": [1.32, 5.15, 4.34], "Ge24": [4.26, 11.88, 5.57], "Ge25": [1.36, 5.86, 7.3], "Ge27": [8.81, 9.01, 5.04], "Ge28": [9.3, 0.54, 7.99], "Ge29": [9.76, 11.46, 3.67], "Ge30": [2.94, 0.34, 10.92], "Ge32": [6.35, 11.62, 7.99], "Ge33": [11.1, 10.62, 6.39], "Ge34": [8.42, 6.48, -0.01], "Ge36": [9.9, 2.42, 10.49], "O37": [4.33, 1.2, 11.47], "O39": [9.65, 7.93, 3.91], "O40": [3.14, 8.81, 5.54], "O41": [5.23, 7.33, 7.21], "O42": [9.2, 0.9, 3.16], "O43": [10.89, 9.83, -0.31], "O44": [8.29, 9.53, 10.48], "O45": [2.19, 1.21, 9.61], "O46": [1.46, 4.67, 6.02], "O47": [5.66, 11.39, 6.45], "O48": [8.42, 10.56, 4.34], "O49": [10.8, 11.62, 7.78], "O50": [1.92, 1.06, 2.66], "O51": [1.07, 10.51, 1.75], "O52": [10.0, 6.05, 0.63], "O53": [7.31, 5.68, 6.37], "O54": [7.44, 5.1, 0.26], "O56": [7.29, 8.33, 5.46], "O57": [6.9, 11.87, 11.22], "O58": [2.77, 6.08, 8.27], "O59": [11.45, 1.65, 10.71], "O60": [11.52, 8.02, 1.74], "O61": [10.44, 8.46, 9.28], "O62": [5.03, 6.63, 9.91], "O63": [7.33, 3.04, 6.95], "O64": [6.0, 10.25, 9.02], "O65": [4.39, 11.15, 4.02], "O66": [0.89, 5.45, 0.91], "O68": [5.81, 1.02, 9.02], "O69": [3.55, 10.84, 10.23], "O70": [0.17, 7.22, 11.27], "O71": [10.02, 4.27, 6.79], "O72": [7.45, 2.84, 1.91], "O73": [0.67, 8.63, 4.08], "O74": [2.44, 3.14, 0.82], "O76": [0.7, 9.75, 6.87], "O77": [4.2, 2.78, 2.93], "O78": [2.96, 8.13, 11.08], "O79": [5.35, 4.02, 5.13], "O81": [0.91, 7.23, 6.33], "O82": [5.04, 7.17, 0.58], "O84": [9.98, 9.27, 6.3], "O85": [9.28, 2.7, 12.08], "O86": [0.22, 2.74, 8.27], "O87": [3.75, 11.09, 1.37], "O88": [1.78, 0.32, -0.08], "O89": [1.48, 3.67, 3.47], "O90": [2.87, 11.42, 6.52], "O91": [5.13, 4.59, 7.93], "O92": [11.07, 11.46, 4.84], "O93": [9.51, 1.5, 6.54], "O94": [7.97, 7.87, 8.08], "O95": [8.95, 1.38, 9.47], "O96": [3.23, 8.74, 2.8], "O97": [2.53, 6.37, 3.99], "O98": [8.74, 3.33, 4.46], "O100": [10.18, 10.46, 2.29], "O102": [10.01, 3.98, 9.68], "O104": [8.05, 11.49, 7.64], "O105": [1.25, 3.82, 10.63], "O106": [3.02, 8.99, 8.25], "O107": [11.64, 5.9, 3.76], "H109": [12.37, 8.05, 6.7]}}, {"charge": "0", "unpaired_electrons": 1, "carriers": "on or beside the defect", "formation_energy_in_hse06_ev": 0.06, "formation_energy_in_r2scan_ev": 0.0, "bonds_of_the_added_H": "O at 0.96 Å", "atoms_with_most_spin": [{"atom": "Ge6", "spin": 0.51, "from_the_added_atom_angstrom": 2.3, "bonds": "O at 1.77, O at 1.78, O at 1.80 Å"}, {"atom": "O39", "spin": 0.14, "from_the_added_atom_angstrom": 3.1, "bonds": "Ge at 1.76, Ge at 1.80 Å"}, {"atom": "O107", "spin": 0.12, "from_the_added_atom_angstrom": 3.5, "bonds": "Ge at 1.75, Ge at 1.78 Å"}, {"atom": "O73", "spin": 0.1, "from_the_added_atom_angstrom": 1.0, "bonds": "H at 0.96, Ge at 1.77 Å"}], "unpaired_electrons_tried_in_either_method": [1], "starts": {"HSE06": 1, "r²SCAN": 30}, "largest_force_ev_per_angstrom": 0.047, "relaxed_positions_of_atoms_that_moved_over_0.15_angstrom": {"Ge2": [0.09, 7.97, 9.63], "Ge3": [1.99, 9.92, 6.6], "Ge4": [2.37, 8.25, 4.08], "Ge6": [10.63, 7.06, 4.52], "Ge9": [8.82, 8.14, 9.67], "Ge10": [4.53, 5.63, 8.64], "Ge11": [7.0, 10.36, 10.55], "Ge14": [11.96, 9.67, 2.19], "Ge15": [11.64, 6.97, 0.38], "Ge17": [6.02, 8.65, 0.66], "Ge19": [1.92, 12.09, 1.54], "Ge20": [2.57, 9.53, 9.78], "Ge21": [6.66, 7.32, 7.2], "Ge23": [8.07, 1.83, 3.27], "Ge26": [4.38, 10.28, 2.73], "Ge27": [8.21, 8.65, 5.0], "Ge28": [9.02, 0.53, 7.98], "Ge29": [9.37, 10.95, 3.47], "Ge31": [3.89, 6.84, 11.3], "Ge33": [10.55, 10.45, 6.32], "Ge34": [8.49, 6.69, 0.23], "O38": [2.54, 5.95, 11.9], "O39": [8.85, 7.17, 4.31], "O40": [2.54, 8.46, 5.81], "O41": [5.01, 7.03, 7.68], "O42": [8.8, 0.32, 2.8], "O43": [12.38, 8.39, 1.08], "O45": [2.35, 1.16, 9.73], "O47": [4.9, 11.44, 6.84], "O48": [7.97, 10.03, 3.97], "O49": [10.07, 11.18, 7.83], "O51": [0.43, 11.23, 1.72], "O52": [10.02, 6.91, 1.0], "O53": [7.35, 5.81, 6.66], "O54": [7.8, 5.12, 0.48], "O55": [6.01, 9.16, 11.3], "O56": [6.7, 8.4, 5.83], "O58": [2.84, 5.36, 8.54], "O60": [12.88, 9.35, 3.64], "O61": [10.37, 8.23, 8.89], "O62": [4.95, 5.84, 10.33], "O63": [7.68, 3.06, 6.77], "O64": [6.32, 10.48, 8.96], "O65": [4.78, 11.39, 3.98], "O66": [0.37, 5.33, 0.85], "O70": [-0.15, 6.85, 10.94], "O73": [-0.75, 6.88, 6.27], "O74": [2.56, 3.55, 1.06], "O75": [8.61, 6.79, 10.74], "O76": [0.27, 9.85, 6.7], "O78": [3.36, 8.05, 10.18], "O80": [4.1, 1.66, 5.52], "O81": [1.22, 7.62, 8.32], "O82": [4.69, 7.54, 0.55], "O83": [5.82, 9.91, 1.84], "O84": [9.49, 9.07, 6.14], "O87": [3.23, 10.95, 1.61], "O88": [1.82, 0.73, 0.12], "O89": [1.76, 3.79, 3.89], "O92": [10.35, 11.4, 4.86], "O93": [9.91, 1.55, 6.9], "O94": [7.6, 7.99, 8.47], "O95": [8.8, 1.11, 9.61], "O96": [3.83, 8.74, 3.3], "O97": [2.13, 6.6, 3.61], "O98": [9.18, 2.73, 4.29], "O99": [7.49, 7.84, 1.06], "O100": [10.25, 9.79, 2.5], "O101": [0.87, 9.43, 10.22], "O104": [7.54, 12.22, 7.09], "O105": [1.36, 3.68, 10.76], "O106": [2.77, 10.06, 8.14], "O107": [11.41, 5.56, 3.96], "H109": [10.68, 7.6, 6.76]}}, {"charge": "−1", "unpaired_electrons": 0, "lowest_of_the_charges_tried_at_fermi_levels": "above 4.17 eV", "formation_energy_in_hse06_ev": 4.06, "formation_energy_in_r2scan_ev": 3.09, "correction_included_in_hse06_ev": 0.29, "bonds_of_the_added_H": "O at 0.96 Å", "shortest_new_or_shortened_unbridged_contacts_between_the_films_cations": ["Ge6–Ge14 at 2.70 Å"], "other_minima": [{"uncorrected_energy_over_this_in_hse06_ev": 0.33, "unpaired_electrons": 0}], "unpaired_electrons_tried_in_either_method": [0], "starts": {"HSE06": 2, "r²SCAN": 21}, "largest_force_ev_per_angstrom": 0.028, "relaxed_positions_of_atoms_that_moved_over_0.15_angstrom": {"Ge3": [2.05, 9.91, 6.66], "Ge4": [2.43, 8.24, 4.11], "Ge6": [10.89, 7.4, 3.62], "Ge11": [7.02, 10.37, 10.52], "Ge14": [11.88, 9.51, 2.25], "Ge15": [11.73, 7.1, 0.23], "Ge17": [6.07, 8.66, 0.63], "Ge19": [1.89, 11.96, 1.66], "Ge20": [2.53, 9.54, 9.82], "Ge21": [6.73, 7.35, 7.0], "Ge22": [1.13, 5.39, 4.37], "Ge27": [8.38, 8.71, 4.89], "Ge29": [9.46, 11.08, 3.49], "Ge33": [10.62, 10.37, 6.35], "O37": [4.45, 1.09, 11.83], "O38": [3.16, 5.36, 11.71], "O39": [9.11, 7.41, 4.01], "O40": [2.6, 8.47, 5.83], "O41": [5.05, 7.05, 7.38], "O42": [8.92, 0.5, 2.89], "O43": [12.31, 8.63, 0.77], "O47": [4.91, 11.44, 6.85], "O48": [8.05, 10.22, 4.06], "O51": [0.4, 11.15, 1.84], "O52": [10.11, 6.75, 0.78], "O53": [7.44, 5.81, 6.58], "O55": [5.96, 9.24, 11.29], "O56": [6.83, 8.35, 5.6], "O60": [13.18, 9.49, 3.47], "O61": [10.36, 8.23, 8.78], "O62": [5.17, 6.24, 10.11], "O63": [7.73, 3.1, 6.8], "O64": [6.37, 10.51, 8.92], "O65": [4.81, 11.37, 3.99], "O66": [0.75, 5.66, 0.87], "O69": [3.39, 10.75, 10.72], "O70": [-0.01, 6.85, 10.78], "O73": [-0.21, 7.81, 5.28], "O74": [2.36, 3.37, 1.09], "O76": [0.36, 10.06, 6.96], "O78": [3.01, 7.98, 10.44], "O80": [4.12, 1.65, 5.52], "O82": [4.75, 7.52, 0.52], "O83": [5.88, 9.86, 1.86], "O84": [9.47, 9.06, 6.23], "O87": [3.3, 10.92, 1.63], "O88": [1.8, 0.64, 0.24], "O92": [10.55, 11.31, 4.86], "O93": [9.92, 1.57, 6.79], "O94": [7.54, 8.01, 8.38], "O96": [3.96, 8.66, 3.39], "O97": [2.17, 6.6, 3.63], "O98": [9.12, 2.95, 4.28], "O100": [10.16, 9.96, 2.36], "O101": [0.8, 9.53, 10.06], "O104": [7.5, 12.32, 7.03], "O106": [2.92, 9.94, 8.17], "O107": [11.36, 5.64, 3.82], "H109": [11.12, 7.54, 5.96]}}]}